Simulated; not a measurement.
{"conductor": "Ru (hcp)", "boundary": "(11-24)[1-100] symmetric tilt boundary", "disorientation_deg": 76, "guest": "Si", "series": ["The resistance that guests add to the (11-24)[1-100] symmetric tilt boundary of Ru (hcp)", "The resistance that Si adds to conductors' grain boundaries"], "method": "Landauer transmission at zero bias between two semi-infinite perfect crystals, from plane-wave PAW DFT in our DFT code, in r²SCAN, PBEsol and LAK (the meta-GGA of Lebeda, Aschebrock and Kümmel), all on one structure. The junction's potential comes from a slab of 119 atoms, with about 15 Å or more of each crystal, k-points that span 38 Å or more, a Gaussian smearing of 0.1 eV and no search for lower electronic states. Each crystal's potential comes from a bulk run of its own. The plane waves fade out smoothly around 450 eV in r²SCAN, 360 eV in PBEsol and 570 eV in LAK. The conductance per area, G, is averaged over the electrons' energies at 300 K, with the atoms at rest, and is summed over 645 inequivalent k-points in r²SCAN, which the program refined. With G₁ and G₂ the perfect crystals' ballistic conductances, the specific resistance is 1/G − (1/G₁ + 1/G₂)/2, a formula that takes the arriving electrons' directions to be randomised. 1 fΩ m² is 10⁻¹⁵ Ω m². Those sizes and methods are of the cell with 3.1 guests per nm². The clean boundary has the same cutoffs, in its own repeat.", "structure_found_by": "The clean boundary is flat, ordered and at 0 K. 1,062 trials on interatomic potentials, ranked by the learned potential PET-MAD, proposed its forms. r²SCAN relaxed the best in a periodic bicrystal, whose boundaries are about 13 Å apart, and this is the lowest that ended soundly, or the simplest that ties with it. It was then set between two perfect crystals at r²SCAN's lattice, which were held at the offset of that bicrystal's grains, and r²SCAN relaxed the 20 Å between them again, in a slab with about 7 Å or more of each. At 1.55 guests per nm², a learned potential proposed the guest's sites, r²SCAN relaxed 7 of them, and the lowest sound one was taken. Each denser cell starts from that site in a smaller repeat, with no new search, so it needn't be the lowest form at its coverage, and whether it would form wasn't calculated. Every cell was relaxed as a bicrystal with guests at one of its two boundaries, whose grains could part and slide, and then between perfect crystals as the clean one was. The guests are an ordered array, and not a random one. The dilute guest had no moment over 0.1 μB, so no cell has spin.", "tests": "On 15 ordered grain boundaries in 11 conductors, 25 Å of each crystal in the slab changed the resistance by at most 0.5%. Relaxing a region about 10 Å thicker around each of those boundaries changed its resistance by at most 2%. As a second code, SIESTA with TBtrans repeated 200 of our smaller ordered boundaries in PBEsol, on the same structures and by the same formula. Of those, 95 had a guest, and 183 were drawn at random. It gave no result on 2 more. Our DFT code's whole resistance differed from SIESTA's by a median 1.3%, and by at most 20%. In seven null tests, in which the guest was the host's own atom in a shaken supercell, the resistance came within 1.5% of the clean boundary's, and our margin for a real change is twice that. Without the refined run, what the guests add in the main method moved by a median 0.2% of the clean boundary's resistance, and by at most 3%, in 51 cells of 19 cases. A null test at copper's coherent twin was then 3.6% off, so without that run the margin is 7% at a boundary that reflects under a tenth.", "lab_check": "We found no usable measurement of what a known amount of an impurity adds to a boundary's resistance. On elemental metals' clean boundaries this method missed its lab check, as in earlier studies, since real polycrystals resisted up to several times as much.", "the_dilute_site": {"about": "In r²SCAN, PBEsol and RPBE, on r²SCAN's structures, scaled to each method's lattice, at a fixed length and at 0 K. A negative energy favours the boundary over the guest's lowest site in the bulk. In 20 tests, twice the area moved such an energy by about 0.04 eV on average (3 to 6% of the mean size), and by 0.2 eV at most. The lab check above isn't of these energies.", "sort": "an added atom", "distance_from_the_boundary's_plane_A": 0.0, "segregation_energy_eV": {"r²SCAN": -1.17, "PBEsol": -1.16, "RPBE": -1.13}}, "by_coverage": [{"guests_per_nm2": 1.55, "guests'_spacing_along_their_rows_and_between_those_A": [8.3, 7.7], "doubts": ["Some of these results are doubtful; see the notes after them."], "results": {"r²SCAN": {"specific_resistance_fOhm_m2": 0.681, "conductance_per_fOhm_m2": 0.8011, "perfect_crystal's_ballistic_conductance_per_fOhm_m2": 1.76, "percent_of_channels_reflected": 54.6, "program's_estimate_of_the_k_sum's_error_in_the_conductance_percent": 0.9}, "PBEsol": {"specific_resistance_fOhm_m2": 0.681, "conductance_per_fOhm_m2": 0.7987, "perfect_crystal's_ballistic_conductance_per_fOhm_m2": 1.75, "percent_of_channels_reflected": 54.4, "program's_estimate_of_the_k_sum's_error_in_the_conductance_percent": 0.9}, "LAK": {"specific_resistance_fOhm_m2": 0.69, "conductance_per_fOhm_m2": 0.7965, "perfect_crystal's_ballistic_conductance_per_fOhm_m2": 1.77, "percent_of_channels_reflected": 54.9, "program's_estimate_of_the_k_sum's_error_in_the_conductance_percent": 0.9}}, "clean_boundary's_specific_resistance_fOhm_m2": {"r²SCAN": 0.743, "PBEsol": 0.741, "LAK": 0.749}, "added_resistance_fOhm_m2": {"r²SCAN": -0.062, "PBEsol": -0.06, "LAK": -0.059}, "added_as_percent_of_the_clean": {"r²SCAN": -8, "PBEsol": -8, "LAK": -8}, "agreement": "All 3 methods with a value have it lower the resistance, by 8%.", "in_r²SCAN": {"guest's_neighbours_within_1.25_times_its_shortest_bonds_A": {"Ru": [2.28, 2.28, 2.42, 2.42, 2.45, 2.45, 2.45, 2.6, 2.71]}, "widening_over_the_clean_boundary_A": 0.14, "grains'_slide_from_the_start_A": 0.0, "largest_change_in_a_distance_under_3.5_A_from_the_start_A": 0.02, "guest's_Bader_charge_e": 0.95}, "notes_on_the_results": {"doubts": ["In r²SCAN and PBEsol and LAK this cell or the clean one lacks the second, refined self-consistent run, so their difference is less sure.", "In the transmission's longer slab r²SCAN leaves a force of 0.18 eV/Å on a relaxed atom."]}}, {"guests_per_nm2": 3.1, "guests'_spacing_along_their_rows_and_between_those_A": [4.7, 6.9], "doubts": ["Some of these results are doubtful; see the notes after them."], "results": {"r²SCAN": {"specific_resistance_fOhm_m2": 0.653, "conductance_per_fOhm_m2": 0.8191, "perfect_crystal's_ballistic_conductance_per_fOhm_m2": 1.76, "percent_of_channels_reflected": 53.5, "program's_estimate_of_the_k_sum's_error_in_the_conductance_percent": 0.8}, "PBEsol": {"specific_resistance_fOhm_m2": 0.649, "conductance_per_fOhm_m2": 0.8194, "perfect_crystal's_ballistic_conductance_per_fOhm_m2": 1.75, "percent_of_channels_reflected": 53.2, "program's_estimate_of_the_k_sum's_error_in_the_conductance_percent": 0.9}, "LAK": {"specific_resistance_fOhm_m2": 0.664, "conductance_per_fOhm_m2": 0.8131, "perfect_crystal's_ballistic_conductance_per_fOhm_m2": 1.77, "percent_of_channels_reflected": 54.0, "program's_estimate_of_the_k_sum's_error_in_the_conductance_percent": 0.9}}, "clean_boundary's_specific_resistance_fOhm_m2": {"r²SCAN": 0.743, "PBEsol": 0.741, "LAK": 0.749}, "added_resistance_fOhm_m2": {"r²SCAN": -0.09, "PBEsol": -0.092, "LAK": -0.085}, "added_as_percent_of_the_clean": {"r²SCAN": -12, "PBEsol": -12, "LAK": -11}, "agreement": "All 3 methods with a value have it lower the resistance, by 11% to 12%.", "in_r²SCAN": {"guest's_neighbours_within_1.25_times_its_shortest_bonds_A": {"Ru": [2.3, 2.3, 2.43, 2.43, 2.47, 2.47, 2.47, 2.6, 2.7]}, "widening_over_the_clean_boundary_A": 0.27, "grains'_slide_from_the_start_A": 0.01, "largest_change_in_a_distance_under_3.5_A_from_the_start_A": 0.16, "guest's_Bader_charge_e": 0.84}, "notes_on_the_results": {"doubts": ["In r²SCAN and PBEsol and LAK this cell or the clean one lacks the second, refined self-consistent run, so their difference is less sure.", "In the transmission's longer slab r²SCAN leaves a force of 0.18 eV/Å on a relaxed atom."]}}], "the_boundary": {"about": "In r²SCAN, for the clean boundary in the periodic bicrystal. A bond joins atoms within 3.24 Å. An atom is disturbed if its neighbours lie, as a root mean square, over a tenth of the shortest bond from their places in either grain.", "lattice_constants_A": [2.704, 2.704, 4.262], "energy_J_m2": 1.985, "excess_volume_A3_per_A2": 0.33, "repeat's_area_A2": 32.3, "the_boundary's_plane_is": "a mirror", "disturbed_atoms_per_nm2": 31.0, "net_bonds_missing_per_nm2": 18.6, "shortest_distances_A": {"bicrystal": {"Ru–Ru": 2.32}, "bulk": {"Ru–Ru": 2.64}}}, "structure_at_3.1_guests_per_nm2": {"guest's_place_among_the_atoms_between_counted_from_0": 23, "repeat_in_the_plane_A": [[4.6836, 0.0, 0.0], [0.0, 6.8859, 0.0]], "lower_crystal": {"fills_the_heights_below_A": 3.091, "vectors_A": [[4.6836, 0.0, 0.0], [0.0, 6.8859, 0.0], [-2.3418, 1.0619, 0.8369]], "atoms_A": [["Ru", 0.39, 5.951, 4.347], ["Ru", 1.952, 4.632, 6.02]]}, "atoms_between_A": [["Ru", 4.291, 1.432, 3.518], ["Ru", 2.735, 4.875, 3.522], ["Ru", 1.952, 2.504, 4.341], ["Ru", 0.389, 5.944, 4.347], ["Ru", 4.293, 3.566, 5.184], ["Ru", 2.733, 0.125, 5.183], ["Ru", 1.954, 4.63, 6.021], ["Ru", 0.391, 1.181, 6.012], ["Ru", 2.735, 2.239, 6.854], ["Ru", 4.292, 5.673, 6.868], ["Ru", 0.386, 3.301, 7.685], ["Ru", 1.961, 6.754, 7.702], ["Ru", 4.283, 0.911, 8.514], ["Ru", 2.731, 4.378, 8.556], ["Ru", 1.942, 2.003, 9.307], ["Ru", 0.408, 5.413, 9.355], ["Ru", 4.315, 3.027, 10.242], ["Ru", 2.712, 6.5, 10.278], ["Ru", 0.438, 0.67, 10.956], ["Ru", 1.912, 4.16, 11.131], ["Ru", 2.662, 1.801, 11.778], ["Ru", 4.268, 5.076, 11.781], ["Ru", 1.934, 6.117, 13.017], ["Si", 4.151, 0.328, 13.017], ["Ru", 0.416, 2.745, 13.018], ["Ru", 4.269, 5.076, 14.253], ["Ru", 2.663, 1.801, 14.257], ["Ru", 1.913, 4.16, 14.904], ["Ru", 0.439, 0.67, 15.078], ["Ru", 2.712, 6.5, 15.757], ["Ru", 4.315, 3.028, 15.792], ["Ru", 0.408, 5.414, 16.68], ["Ru", 1.943, 2.003, 16.727], ["Ru", 2.732, 4.378, 17.479], ["Ru", 4.284, 0.911, 17.521], ["Ru", 1.961, 6.754, 18.333], ["Ru", 0.387, 3.301, 18.35], ["Ru", 4.292, 5.673, 19.167], ["Ru", 2.736, 2.24, 19.18], ["Ru", 0.391, 1.181, 20.023], ["Ru", 1.954, 4.63, 20.014], ["Ru", 2.733, 0.126, 20.851], ["Ru", 4.293, 3.566, 20.851], ["Ru", 0.39, 5.944, 21.688], ["Ru", 1.952, 2.505, 21.693], ["Ru", 2.735, 4.875, 22.513], ["Ru", 4.291, 1.432, 22.517]], "upper_crystal": {"fills_the_heights_above_A": 22.943, "vectors_A": [[-4.6836, 0.0, 0.0], [0.0, -6.8859, 0.0], [2.3418, -1.0619, 0.8369]], "atoms_A": [["Ru", 4.294, 0.932, 17.503], ["Ru", 2.733, 2.251, 19.177]]}}, "run_times": ["r²SCAN relaxation between two leads, in our DFT code (78 atoms): 11 s on one H200.", "r²SCAN relaxation of a bicrystal and its third vector, in our DFT code (121 atoms): 16 s on one H100.", "r²SCAN relaxation of a bicrystal and its third vector, in our DFT code (120 atoms): 37 s on 32 vCPUs (AMD EPYC).", "r²SCAN relaxation between two leads, in our DFT code, 2 runs (79 to 157 atoms): 17 to 26 s each on one H100.", "r²SCAN transmission in our DFT code, 2 runs (119 to 237 atoms): 130 to 326 s each on one H100.", "PBEsol transmission in our DFT code, 2 runs (119 to 237 atoms): 105 to 345 s each on one H100.", "LAK transmission in our DFT code, 2 runs (119 to 237 atoms): 136 to 410 s each on one H100.", "r²SCAN transmission in our DFT code (118 atoms): 574 s on 32 vCPUs (AMD EPYC).", "PBEsol transmission in our DFT code (118 atoms): 804 s on 32 vCPUs (AMD EPYC 9755).", "LAK transmission in our DFT code (118 atoms): 1,221 s on 32 vCPUs (Intel Xeon).", "r²SCAN relaxation of a bicrystal and its third vector, in our DFT code, 2 runs (60 to 61 atoms): 25 to 89 s each on 16 vCPUs (AMD EPYC)."]}